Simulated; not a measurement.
{"formula": "Nb3VS6", "space_group": "P6_322", "property": "altermagnetism and spin splitting", "method": {"name": "r²SCAN", "program": "dft", "known_error": "Its classing of a given order agreed with a second analysis for all 137 antiferromagnets in our tests, and r²SCAN overstated the largest splitting by 40% in the one metal that we set against photoemission (Yang et al., arXiv:2405.12575)."}, "notes": ["These values belong to the calculated collinear order, which may well not be the real one, and another order would have others.", "A mean splitting is over a k-mesh with points where symmetry allows no splitting, which in our tests made it typically 5% too low, and can hide most of a small one.", "The search can miss an order that alternates from cell to cell, which would be no altermagnet. In our tests on 166 altermagnets that such a search had put below all other sorts of order, a missed one cut that lead by over 25% in a quarter of them, and lay below the altermagnet in two.", "The remaining notes are on the crystal's structure and ground state.", "r²SCAN can give a metal moments that are too large, or that the real one lacks, and can choose the wrong order."], "caution": "The crystal's structure or ground state is in some doubt; see the notes after the results.", "structure": {"cell": {"a": 5.8, "c": 12.218}, "sites": [["Nb", "2a", 0, 0, 0], ["Nb", "4f", "1/3", "2/3", 0.5024], ["V", "2c", "1/3", "2/3", 0.25], ["S", "12i", 0.0032, 0.3346, 0.372]], "relaxed_in": "r²SCAN", "starting_structure": "a calculated one from the Materials Project"}, "values": {"is_altermagnet": true, "largest_spin_moment_within_a_sphere_μB": 1.8, "wave_type": "g", "mean_splitting_in_the_top_1_eV_of_filled_states_eV": 0.004, "mean_splitting_in_the_bottom_1_eV_of_empty_states_eV": 0.007, "largest_splitting_in_those_filled_states_eV": 0.025, "largest_spin_polarisation_of_a_current_percent": 0, "is_clearly_below_other_sorts_of_order": false, "best_other_order_less_best_altermagnet_meV_per_magnetic_atom": 1.4}, "ground_state": {"method": "r²SCAN", "program": "dft", "energy_above_hull_meV_per_atom": 0, "magnetic_order": "antiferromagnetic", "kind_of_order_is_decided_in_this_method": false}, "notes_on_the_results": {"notes": ["In the calculated order, spins are parallel out to 5.80 Å, and opposed in all of the V–V pairs at 6.97 Å and in all at 9.06 Å. The real crystal's pattern can be another.", "It is an altermagnet, of g-wave type. No translation or inversion takes one spin's atoms to the other's, but a sixfold screw rotation does. So the two spins' bands are split, with a sign that changes across four surfaces through Γ. Of the orders that were searched, the best that isn't an altermagnet lies within 4 meV per V of it, which is too close to rank. That compares the best order of each sort on the structure and k-points of the search's rougher runs, and so leaves out what each gains by relaxing. Some planes of its magnetic atoms lie 6.1 Å apart, and with the spins reversed in every other period across those it would be no altermagnet. With no atom moved, that order lies within 4 meV per V of it, which is too close to rank. The energy that is given for the best other order counts that one too.", "The splittings leave out spin–orbit coupling, and are between each band and the same band of the other spin at its k-point. The largest splitting found in the top 1 eV of the filled states is 0.025 eV, between −0.88 and −0.86 eV from the Fermi level, at a point near k = (0.17, 0.17, 0.17). Bands are paired in order of energy, which understates a splitting where they cross. By its symmetry, a current is unpolarised in every direction. Here k is in the reciprocal axes of the conventional cell.", "The remaining notes are on the crystal's structure and ground state.", "The magnetic order is undecided, since the lowest states are too close to rank with confidence.", "The ground state's bands, in r²SCAN, touch or overlap only slightly, and that functional can close a real gap."]}, "run_times": {"this_property": ["r²SCAN single point, 2 runs (spin-polarised): 41 s (20 atoms, 196 k-points) and 70 s (40 atoms, 98 k-points) on 16 vCPUs (AMD EPYC)."]}}